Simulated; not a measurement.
{"formula": "K3SrNi2F9", "space_group": "P-3m1", "property": "orbital make-up of the electronic states", "method": {"name": "r²SCAN+U (U = 2.4 eV on Ni), with Löwdin's projections of the states", "program": "our DFT code", "known_error": "In our tests on eleven compounds of Cr to Ni, VASP's U, which acts on other orbitals than our DFT code's, gave the d states 1 to 9 points more of the valence edge, in one made the lowest empty state another band's, and moved the d states' centre up by up to 0.4 eV and the anion's p down by up to 0.6 in the five where those were compared, while another choice of orbitals often changes a share by 10 to 60% of itself."}, "notes": ["Our DFT code projects the states on free atoms' orbitals, made orthogonal by Löwdin's method, and our own script averages over energy, so counts and shares are approximate.", "A shell's centre is the mean energy of the middle 80% of its filled states, over all its element's atoms, and its marks are the means around their 10% and 90% points. Its count includes its share of the bonds, so a formally empty shell has one too.", "What a shell has below the lowest energy that is counted, as in the 2s bands of N, O and F, is left out, so its count can be short.", "Energies are from the valence-band top, and states are counted down to −12 eV, or −17 for K 3p. A shell may have gaps between its marks, so its centre is a mean and needn't be a level. Weight in a distant band can pull a mark far out, and the centre too.", "The U lowers the filled states of the shell that it acts on and raises the empty ones, so these figures depend on its size.", "The shares of the highest filled and the lowest empty state are means over any states that are degenerate with them. Those within 0.3 eV can differ, since a flatter band nearby can outweigh that state.", "The rest of the states lies in shells that aren't named, such as most elements' outer s, or in no orbital, as between the atoms. Most metals' empty p shells aren't projected on, so their neighbours' counts and shares take in part of that weight.", "The empty d shell of Sr is projected on for the shares, and not for the counts.", "The d shell of Sr is wide enough to take in part of the neighbours' states, so its weight in the filled states can be too high.", "The remaining notes are on the crystal's structure and ground state.", "In our tests on five chlorides and bromides, the gap in r²SCAN with a U was up to 1.5 eV too narrow. We have tested no fluoride, whose gap may be several eV too narrow.", "r²SCAN+U can choose the wrong magnetic order, or give one to a crystal that really has none."], "values": {"filled_shells": {"K 3p": {"electrons_per_atom": 6.0, "centre_eV": -10.98, "lower_mark_eV": -11.2, "upper_mark_eV": -10.7}, "Ni 3d": {"electrons_per_atom": 8.1, "centre_eV": -1.35, "lower_mark_eV": -4.2, "upper_mark_eV": 0.0}, "F 2p": {"electrons_per_atom": 5.8, "centre_eV": -2.36, "lower_mark_eV": -3.9, "upper_mark_eV": -1.0}}, "shares_within_0.3_eV_of_the_valence_band_top_percent": {"Ni 3d": 70, "F 2p": 28, "the rest": 1}, "shares_within_0.3_eV_of_the_conduction_band_bottom_percent": {"Ni 3d": 88, "F 2p": 8, "the rest": 3}, "shares_of_the_highest_filled_state_percent": {"Ni 3d": 76, "F 2p": 23}, "shares_of_the_lowest_empty_state_percent": {"Ni 3d": 87, "F 2p": 6, "Sr 4d": 1, "the rest": 5}}, "structure": {"cell": {"a": 5.852, "c": 7.716}, "sites": [["K", "1a", 0, 0, 0], ["K", "2d", "1/3", "2/3", 0.2771], ["Sr", "1b", 0, 0, 0.5], ["Ni", "2d", "1/3", "2/3", 0.8483], ["F", "3e", 0.5, 0, 0], ["F", "6i", 0.1743, 0.8257, 0.7009]], "relaxed_in": "r²SCAN+U (U = 2.4 eV on Ni)", "starting_structure": "a calculated one from the Alexandria database"}, "ground_state": {"method": "r²SCAN+U", "program": "our DFT code", "energy_above_hull_meV_per_atom": 58, "magnetic_order": "antiferromagnetic"}, "notes_on_the_results": {"notes": ["The highest energy at which K 3p holds most of the states is −10.65 eV, and the next band begins 5.70 eV above that."]}, "run_times": {"this_property": ["Our DFT code, r²SCAN+U single point with density of states, 2 runs (15 atoms, 100 k-points, 847-point k-mesh for the density of states, spin-polarised): 28 to 63 s each on 16 vCPUs.", "Of these, the runs added for the analysis of the shells (methods run: r²SCAN+U) used 17 vCPU-minutes.", "Of these, the runs added for the analysis of the band edges (methods run: r²SCAN+U) used 7.5 vCPU-minutes.", "A calculation may also rest on runs that weren't added for it."]}}